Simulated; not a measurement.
{"material": "amorphous Zr₄₄Hf₂₅Ti₂₅Ta₆ oxide", "family": "amorphous high-κ oxides", "design": {"base": "Zr", "second": "Hf", "second_percent": 25, "third": "Ti", "third_percent": 25, "fourth": "Ta", "fourth_percent": 6, "nitrogen": 0}, "nominal_atomic_percent": {"Hf": 8.25, "O": 67.0, "Ta": 1.98, "Ti": 8.25, "Zr": 14.52}, "method": "The learned potential PET-MAD-S 1.6 cooled 6 melts of about 98 atoms (starting temperature 4100 to 4500 K) at 91 to 290 K/ps, with its pressure corrected to DFT's, to 45% of their starting temperature, and then to 300 K in a few ps. r²SCAN+rVV10 then relaxed each glass's atoms and volume at 0 K. Springs kept the hot anions from pairing. So fast a quench leaves more disorder than a real glass has, and the composition may really crystallise or unmix. VASP then calculated the cells in r²SCAN+rVV10 at one k-point, without spin. A learned potential proposes how the ions follow a strain or a field, and directions in which it slides are pinned. That can leave one cell's modulus a fifth too high. The moduli are Voigt's averages, an upper bound. Neighbours are counted within 1.32 times the cation's usual distance to its three nearest anions, and their means are over the cations. The mean bond length averages each kind of bond's median. The formation energy is from the elements' crystals and molecules, with no correction. The electrons' responses are plain r²SCAN's. The spectrum is of independent electrons on a finer mesh, with the empty bands raised by HSE06's shift. Tauc's line is fitted where α is 30,000 to 200,000 per cm, and no gap is given where it ends well below the cells' lowest transitions. The index is at 633 nm, from ε∞ in a finite field, with that spectrum's dispersion.", "check_against_measurements": {"summary": "Against measurements on dense films and bulk glasses of oxides and oxynitrides, this method's mean error, and its root-mean-square error in a change, were: density 1% low and 5% (45 cases); Young's modulus 18% low and 21% (29 cases); index 1% high and 3% (34 cases); dielectric constant κ 3% low and 37% (76 cases); Tauc gap 13% low and 23% (31 cases, and 1 with no value). Over amorphous materials of all sorts, they were 1% high and 2% for 50 bond lengths, and 1% high and 13% for 53 coordination numbers. No formation energy or thermal conductivity was compared.", "properties": {"density": {"bar": "met", "least_change_taken_as_resolved": "12%"}, "Young's modulus": {"bar": "missed, with an error in a change of 21% (23% among films), against a bar of 11% and 64% for predicting no change", "least_change_taken_as_resolved": "26%"}, "refractive index": {"bar": "missed, with an error in a change of 4.1% among films, against a bar of 3.5% and 19% for predicting no change", "least_change_taken_as_resolved": "7%"}, "dielectric constant κ": {"bar": "missed, with an error in a change of 37% (45% among films), against a bar of 15% and 90% for predicting no change", "least_change_taken_as_resolved": "57%"}, "Tauc gap": {"bar": "missed, with an error in a change of 23%, against a bar of 9% and 39% for predicting no change", "least_change_taken_as_resolved": "26%"}, "mean bond length": {"bar": "missed, with an error in a change of 2.7% among films, against a bar of 2% and 22% for predicting no change", "least_change_taken_as_resolved": "4%"}, "mean coordination number": {"bar": "missed, with an error in a change of 13% (15% among films), against a bar of 10% and 69% for predicting no change", "least_change_taken_as_resolved": "17%"}}}, "known_limit": "In the comparison with measurements, five of nine films with much La or Zr had a calculated κ of 1.6 to 1.8 times the measured one, though two of LaLuO₃ had a third too little. So a rise in κ that comes from adding either may not be real.", "density_g_per_cm3": {"mean": 6.291, "standard_error": 0.04, "cells": 6}, "youngs_modulus_gpa": {"mean": 132.839, "standard_error": 4.629, "cells": 6}, "refractive_index": {"mean": 2.207, "standard_error": 0.012, "cells": 4}, "static_dielectric_constant": {"mean": 22.284, "standard_error": 0.615, "cells": 4}, "tauc_gap_ev": {"mean": 4.444, "standard_error": 0.076, "cells": 4}, "mean_coordination": {"mean": 6.254, "standard_error": 0.038, "cells": 6}, "mean_bond_length_angstrom": {"mean": 2.079, "standard_error": 0.005, "cells": 6}, "formation_energy_ev_per_atom": {"mean": -3.542, "standard_error": 0.003, "cells": 6}, "neighbours": {"Hf": {"O": {"number": 6.521, "median_distance_angstrom": 2.112}}, "O": {"Hf": {"number": 0.798, "median_distance_angstrom": 2.112}, "Ta": {"number": 0.181, "median_distance_angstrom": 1.99}, "Ti": {"number": 0.666, "median_distance_angstrom": 1.93}, "Zr": {"number": 1.434, "median_distance_angstrom": 2.14}}, "Ta": {"O": {"number": 5.917, "median_distance_angstrom": 1.99}}, "Ti": {"O": {"number": 5.438, "median_distance_angstrom": 1.93}}, "Zr": {"O": {"number": 6.612, "median_distance_angstrom": 2.14}}}, "spectrum": {"note": "Near and below the gap it includes the defect states that so fast a quench leaves.", "photon_energy_ev": [3.4, 3.9, 4.4, 4.9, 5.4, 5.9, 6.4, 6.9, 7.4], "epsilon_2": [0.0, 0.0, 0.05, 0.426, 1.623, 2.877, 3.778, 4.653, 5.358]}, "notes_on_the_results": {"remarks": ["1 of the 6 melts showed Bragg peaks at first, and ended amorphous only when cooled again, faster.", "HSE06's highest filled and lowest empty levels at Γ, which may be a defect's, lie 4.60, 4.41, 4.10, 4.23 eV apart in the cells. It puts the six levels on each side of the gap 1.22 eV further apart, on average, than r²SCAN does.", "Tauc's line is fitted to the cells' mean r²SCAN spectrum of independent electrons, raised by that much, where α is 30,000 to 200,000 cm⁻¹. α first reaches 10,000 cm⁻¹ at 4.60 eV and 100,000 cm⁻¹ at 5.20 eV.", "The cells' own indices are 2.185, 2.186, 2.230, 2.227, and those cells' mean density is 6.301 g/cm³."]}, "run_times": ["melt and quench on the learned potential PET-MAD-S 1.6 (with VASP's single points, to correct its pressure), 6 runs (97 to 100 atoms): 6,951 to 10,105 s each on 4 vCPUs (AMD EPYC).", "r²SCAN+rVV10 relaxation in VASP, 6 runs (97 to 100 atoms): 329 to 1,060 s each on 16 vCPUs (AMD EPYC).", "r²SCAN response to a field in VASP, 4 runs (97 to 100 atoms): 1,840 to 2,163 s each on 16 vCPUs (AMD EPYC).", "r²SCAN+rVV10 force constants in VASP, 4 runs (97 to 100 atoms): 557 to 1,062 s each on 16 vCPUs (AMD EPYC).", "r²SCAN+rVV10 elastic constants in VASP, 6 runs (97 to 100 atoms): 938 to 2,157 s each on 16 vCPUs (AMD EPYC, Intel Xeon).", "HSE06 levels in VASP, 4 runs (97 to 100 atoms): 136 to 306 s each on 16 vCPUs (AMD EPYC).", "r²SCAN optical spectrum in VASP, 4 runs (97 to 100 atoms): 542 to 1,339 s each on 16 vCPUs (AMD EPYC, Intel Xeon)."]}